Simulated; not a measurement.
{"formula": "RbCdCl3", "space_group": "Pnma", "property": "point defect", "of": {"defect": "interstitial Rb"}, "method": {"name": "HSE06 supercell at one k-point, with the atoms held where r²SCAN+rVV10 left them after a search in PBEsol, and corrected for its size", "program": "VASP 6.6.1, with our DFT code for the band gap and the permittivities, and pydefect 0.10.1 for the correction"}, "notes": ["Charges from +1 to −1 were calculated, in a supercell of 60 atoms whose images lie 9.7 Å apart. There, at one mean-value k-point, away from Γ, VASP relaxed eight defect structures with PBEsol, and then, with r²SCAN+rVV10, the best at each charge that the defect held. A relaxation stops, often at its first step in the second functional, once it is predicted to gain under 4 meV more in the first or 8 meV in the second, and that gain is counted. One that runs out of steps may have up to 50 meV left. The size correction (after Kumagai and Oba) uses a static permittivity of 5.5 to 7.6 by axis.", "The remaining notes are on the crystal's structure and ground state.", "The gap of a halide in r²SCAN+rVV10 is typically 25 to 35% too narrow, by our tests."], "caution": "Some of these results are doubtful; see the notes after them.", "values": {"host_band_gap_eV": 5.12, "stable_charges": [1, 0], "further_charges_may_be_stable": true, "transition_levels": [{"charges": "+1/0", "above_valence_band_eV": 4.18, "below_conduction_band_eV": 0.93}]}, "structure": {"cell": {"a": 8.882, "b": 4.017, "c": 14.893}, "sites": [["Rb", "4c", 0.0745, 0.25, 0.1736], ["Cd", "4c", 0.334, 0.25, 0.9434], ["Cl", "4c", 0.2125, 0.25, 0.7909], ["Cl", "4c", 0.331, 0.25, 0.5043], ["Cl", "4c", 0.4737, 0.25, 0.1012]], "relaxed_in": "r²SCAN+rVV10", "starting_structure": "a measured one from the Crystallography Open Database"}, "ground_state": {"method": "r²SCAN+rVV10", "program": "our DFT code", "energy_above_hull_meV_per_atom": 0, "magnetic_order": "none"}, "notes_on_the_results": {"notes": ["VASP then ran HSE06 on three of the defect's structures and on the perfect cell, with the atoms held. Those are the states that were stable in r²SCAN or might become so, and the hybrid hasn't tested any other charge. The valence-band top is the perfect cell's highest level, moved by r²SCAN's step from its k-point to the true top, and the gap of 5.1 eV is HSE06's by our DFT code.", "The study in r²SCAN has these doubts. A charge more negative than 0 would be unusual for this defect, and isn't counted. Whether a charge more negative than 0 is stable isn't known, since that turns on an energy that this method can't give. The hybrid ran only on its structures, so a level beside a charge of −1 isn't settled here either.", "As the Fermi level rises through the gap, the defect's charge seems to go from +1 to 0, then −1. (+1/0) lies 4.18 eV above the valence-band top and 0.93 eV below the conduction-band bottom. (0/−1) isn't settled, and came out 4.51 eV above the valence-band top and 0.60 eV below the conduction-band bottom.", "Counting from the valence-band top, the study from r²SCAN+rVV10's energies, in the same gap, has (+1/0) at 4.05 eV; (0/−1) at 4.51 eV. Not all of that study's levels are settled.", "At a charge of +1, it has 4 Cl at 2.84 to 3.15 Å and 2 Rb at 3.31 to 3.37 Å, and one Cl atom has moved 1.5 Å away from it. At a charge of 0, with one unpaired electron and 48% of the atoms' spin on one Cd, it has 5 Cl at 2.93 to 3.38 Å and 1 Cd at 3.20 Å, and one Cd atom has moved 2.0 Å away from it. At a charge of −1, it has 6 Cl at 2.99 to 3.51 Å and 1 Cd at 3.20 Å, and one Cd atom has moved 2.5 Å away from it.", "At a charge of −1 the defect has more electrons than its kind usually holds. The extra electrons may be trapped on the host's atoms beside it, and no run shows whether they would be lower if trapped far away.", "Only its likeliest places were calculated, so a lower one may have been missed. At a charge of 0 and −1 it has pushed one Cd so far that it may have taken that atom's site, and left that atom as the interstitial. The two may then cost less apart. Only the nearest neighbours are listed, so longer bonds may be left out.", "HSE06 often makes so wide a gap too narrow, by a few tenths of an eV or, in the widest, by over 2 eV, so levels may lie further from one edge or both than is given, and one just inside the true gap may be missed.", "The remaining notes are on the crystal's structure and ground state.", "Learned potentials relaxed some other structures of this formula and put them higher, and DFT didn't calculate them, so one may still be lower."], "on_the_method": {"known_error": "This sort of defect wasn't checked systematically, but donors' levels deeper than 0.1 eV were 0.3 eV from measured ones on average, and anion vacancies' 0.5 eV."}}, "run_times": {"this_property": ["Our DFT code, r²SCAN single point, 2 runs (20 atoms): 18 s (20 k-points) and 30 s (84 k-points) on 4 vCPUs (AMD EPYC).", "Our DFT code, r²SCAN single point with band energies, 2 runs (20 atoms, 20 k-points): 10 s (bands at 22 k-points) and 18 s (bands at 61 k-points) on 16 vCPUs (AMD EPYC).", "Our DFT code, HSE06 single point with band energies (20 atoms, 18 k-points, bands at 2 k-points): 2.5 min on 16 vCPUs (AMD EPYC).", "Our DFT code, r²SCAN single point with band energies (20 atoms, 32 k-points, bands at 4 k-points): 23 s on 4 vCPUs (AMD EPYC).", "Our DFT code, r²SCAN DFPT Γ-point phonons, permittivity and Born charges with their ground state (20 atoms, 20 k-points, further k-points of its own for the field's response): 61 s on 16 vCPUs (AMD EPYC).", "pydefect, finite-size charge corrections, 9 runs: 2 to 3 s each on 4 vCPUs, summing to 21 s.", "Its runs, timed or not, include those on the perfect crystal, and the semilocal search for the defect's structures."]}}